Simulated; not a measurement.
{"formula": "Sc4Te4Se", "space_group": "C2/m", "property": "Bader charges", "method": {"name": "r²SCAN+rVV10, with Bader's analysis of the density", "program": "our DFT code", "known_error": "In our tests on over 100 crystals, our DFT code's and VASP's mean charges of an element differed by 0.01 e in the median, and by about 0.3 e at most, in perchlorates, where our DFT code's match a calculation with all the electrons."}, "notes": ["Sites are numbered by element in the order of the structure's list, and are given only where an element's atoms differ by 0.05 e or more.", "A Bader charge is not an oxidation state: in a salt it's usually smaller, and in an alloy it also counts how the atoms share the space.", "Our own script averages the atoms' charges, and gives any maximum of the density on a bond between two like atoms of a non-metal or metalloid to those atoms.", "Electrons between the atoms, as in an electride, count as an atom's unless the density has a maximum there.", "The values leave out spin–orbit coupling."], "values": {"mean_charges_e": {"Sc": 1.61, "Te": -1.22, "Se": -1.58}, "charges_of_unlike_sites_e": {"Te1": -1.27, "Te2": -1.17}, "mean_basin_volumes_Å3": {"Sc": 11.9, "Te": 39.0, "Se": 30.6}}, "structure": {"cell": {"a": 13.486, "b": 4.03, "c": 9.951, "beta": 120.02}, "sites": [["Sc", "4i", 0.1933, 0, 0.2946], ["Sc", "4i", 0.4088, 0, 0.0919], ["Te", "4i", 0.1946, 0, 0.7972], ["Te", "4i", 0.4024, 0, 0.5967], ["Se", "2a", 0, 0, 0]], "relaxed_in": "r²SCAN+rVV10", "starting_structure": "a calculated one from the Alexandria database"}, "ground_state": {"method": "r²SCAN+rVV10", "program": "our DFT code", "energy_above_hull_meV_per_atom": 33, "magnetic_order": "none"}, "run_times": {"this_property": ["Our DFT code, r²SCAN+rVV10 single point with Bader charges (9 atoms, 400 k-points): 22 s on 16 vCPUs (AMD EPYC)."]}}